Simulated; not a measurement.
{"formula": "Ti2CN", "space_group": "P4/mmm", "property": "dilute substitutional solute", "of": {"solute": "Ag"}, "method": {"name": "r²SCAN supercell, relaxed in a fixed cell and corrected for its strain", "program": "dft", "known_error": "In pure non-magnetic metals, plain r²SCAN missed 22 measured heats of solution by 0.13 eV on average and up to 0.5, 32 changes of volume by 0.6 Å³ and up to 3.8, with transition metals' the worst, and 18 bindings with a vacancy by 0.07 eV and up to 0.2, and all three heats at saturation were 0.3 to 0.7 eV too high; no compound was checked."}, "notes": ["One atom of Ag took the place of one of Ti or N or C in a supercell of 72 atoms that repeats every 9.6 Å, and the atoms were relaxed in the fixed cell. Each of four unlike sites was calculated.", "No site between the atoms was calculated. Each relaxation kept its starting symmetry, so a lower form with less would have been missed. Zero-point motion and the entropy of vibrations are left out.", "An element's sites are numbered in the order in which the structure lists them."], "caution": "Some of these results are doubtful; see the notes after them.", "structure": {"cell": {"a": 3.025, "c": 4.275}, "sites": [["Ti", "1a", 0, 0, 0], ["Ti", "1d", 0.5, 0.5, 0.5], ["C", "1b", 0, 0, 0.5], ["N", "1c", 0.5, 0.5, 0]], "relaxed_in": "r²SCAN", "starting_structure": "an ordered model of a disordered alloy, made by putting other elements into a structure from the Materials Project or the Crystallography Open Database and relaxing it with the learned potential PET-OMat"}, "values": {"replaces": "Ti", "site": ["Ti", "1a", 0, 0, 0], "heat_of_solution_from_its_element_eV": 4.96, "chemical_potential_of_the_replaced_atom_for_that_heat_from_its_element_eV": -2.06, "heat_of_solution_at_saturation_eV": 4.96, "change_of_volume_Å3_per_solute_atom": 6.4}, "ground_state": {"method": "r²SCAN", "program": "dft", "energy_above_hull_meV_per_atom": 6, "magnetic_order": "none"}, "notes_on_the_results": {"notes": ["Its heat of solution on Ti1 is 4.96 eV, counted from fcc Ag (space group Fm-3m). That is for the growth of the host that favours the solute most, with a chemical potential, counted from the element at 0 K, of −2.06 eV for Ti, in equilibrium with elemental C and solid Ti₃CN₂ from Alexandria. It would be 4.96 eV on N, 5.17 eV on C and 5.69 eV on Ti2, in the growth that favours each. So those differences aren't site preferences. In a growth in which the host is poorest in Ti, the Ag prefers the site of Ti1 to that of N by 0.99 eV. In a growth in which the host is poorest in N, the Ag prefers the site of N to that of C by 0.22 eV. In a growth in which the host is poorest in C, the Ag prefers the site of N to that of C by 0.21 eV. None of the compounds of Ag that were calculated would form first in that growth, so the heat at saturation is the same. The higher that is, the less dissolves.", "Relaxing moves the nearest atoms: 2 C by 0.10 Å outwards on average; 4 N by 0.19 Å outwards on average. By the cell's stress and the host's bulk modulus, each atom of Ag would swell the crystal by 6.4 Å³, or 65% of a mean atom's volume. For the fixed cell's strain, 0.03 eV has been taken off its energy there. For so large a misfit, larger cells changed the heats by up to 0.2 eV in our tests. The Ag has next to no moment.", "The remaining notes are on the crystal's structure and ground state.", "The crystal lies 6 meV per atom above another structure of this formula, one from our own calculations in space group I4_1/amd."]}, "run_times": {"this_property": ["Choice of a supercell: 3 s on 16 vCPUs (AMD EPYC).", "r²SCAN single point, 11 runs: from 10 s (4 atoms, 3,888 k-points) to 2.8 min (72 atoms, 6×6×6 k-mesh) on 16 vCPUs (AMD EPYC), summing to 15 min.", "r²SCAN relaxation in a fixed cell, 8 runs (72 atoms, 3×3×3 k-mesh): from 32 s (5 steps) to 60 s (7 steps) on 16 vCPUs (AMD EPYC), summing to 6.0 min.", "Together these used 5.5 vCPU-hours.", "Its runs, timed or not, include those on the perfect crystal, but not any shared ones behind its elements' energies and its competing phases."]}}